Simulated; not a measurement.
{"property": "migration barrier of a dopant or an impurity", "host": "BAs", "host_structure": "zinc-blende", "guest": "He", "defect": "interstitial He", "charge": 0, "unpaired_electrons": 0, "choice_of_charge": "Only this charge was tried. It needn't be the stable one at a given Fermi level.", "definition": "The highest point of the lowest path that was found on which the guest can travel without end in at least one direction, counted from the defect's lowest form (a form is a relaxed local minimum), at a fixed charge and spin. As for diffusion in equilibrium, the path needn't pass through that form, though a guest that starts there has to get out of it first. The guest may take a host atom's site while that atom stays beside it (within 3.3 Å for the lowest form, unless the path has a lower one, and about 4.7 Å on the way, or 0.3 Å more in the larger cell). It leaves out the energy to form the defect, and any trapping at others.", "method": "Plane-wave PAW DFT in our DFT code, on the host's r²SCAN lattice, with the supercell fixed and all atoms free. Forms were relaxed from many starts and joined by climbing-image elastic bands, in r²SCAN at 420 eV, in 64 sites with 2×2×2 k-points. The search then went on from its low forms and hops in 216 sites with one mean-value k-point. In all it took 38 relaxations and 11 bands in r²SCAN. r²SCAN's barrier is from single points on the deciding structures, at 520 eV with 2×2×2 k-points. HSE06's adds to each of those the change from r²SCAN to HSE06 in the 64-site cell, where both relaxed the forms and the bands. HSE06 had no search of its own. The barrier has no spin polarisation. Single points at 420 eV, with the searches' k-points, then tested the lowest form and the highest saddle against r²SCAN's triplet and, if that lay under 2.5 eV above, against a start with opposite spins. Warnings about magnetism can come from those. There is no zero-point, thermal, spin–orbit or added dispersion term.", "known_errors": "Against measured barriers of interstitials, r²SCAN missed 13 in covalent semiconductors, mostly silicon, by 0.11 eV on average (at worst 0.75 too low); 5 of H, Li and He in TiO₂, SnO₂ and In₂O₃ by 0.42 eV on average (at worst 1.15 too low); and 10 loosely measured ones, most in nitrides, by 0.43 eV on average (at worst 1.15 too low). HSE06 did about as well. None was of a halogen or in HfO₂, ZrO₂ or Al₂O₃, and a measured barrier can include trapping or be along a harder direction. The search can miss a lower form or path. A second one, with other random starts and twice the effort, moved 3 of 97 barriers by over 0.1 eV. VASP, on the same structures, came within 0.02 eV of 18 r²SCAN barriers of closed-shell defects in hosts with a gap, on average, and 0.11 at worst.", "migration_barrier_eV": {"r2SCAN": 1.27, "HSE06": 1.26}, "r2SCAN_barrier_is_for_travel": "in all three dimensions", "directions": {"about": "These are r²SCAN's as relaxed, and those by extent count from form A. Directions and planes are in the conventional cell, and stand for their equivalents, which together may span more dimensions than one path does. All but the lowest had a lighter search, and so are upper bounds.", "r2SCAN_barriers_by_extent_of_travel_eV": {"in all three dimensions": 1.28}}, "path": {"about": "Structures and energies here are r²SCAN's as relaxed, before the final single points, and energies count from form A. A letter stands for all of a form's copies by symmetry, and a hop may be taken either way. Up to five of the lowest forms are listed, with those on the path. Other atoms than those named may lie well off their sites.", "forms": {"A": {"r2SCAN_energy_eV": 0.0, "is": "He between the sites. Nearest to the guest are 4 B at 2.11 Å and 6 As at 2.42 Å."}, "B": {"r2SCAN_energy_eV": 0.29, "is": "He between the sites. Nearest to the guest are 4 As at 2.13 to 2.14 Å and 6 B at 2.41 Å."}}, "hops": [{"hop": 1, "between": ["A", "B"], "largest_moves": "He by 2.1 Å", "r2SCAN_energies_along_it_eV": [0.0, 0.57, 1.28, 0.79, 0.29], "is_the_highest": true}], "a_sequence_of_hops_that_repeats": [1, 1], "at_the_highest_saddle": "Nearest to the guest are 3 B at 2.06 Å and 3 As at 2.08 Å."}, "r2SCAN_as_relaxed_by_sites_in_the_supercell_eV": {"64": 1.28, "216": 1.28, "64, for the larger cell's form and saddle": 1.29}, "structures": {"about": "The cells are the host's r²SCAN ones. The atoms are those within 4.5 Å of the guest, in Å from it, as r²SCAN relaxed them. The saddle needn't lie beside the lowest form.", "space_group": "F-43m (216)", "conventional_cell_ang": [[4.784, 0.0, 0.0], [0.0, 4.784, 0.0], [0.0, 0.0, 4.784]], "supercell_ang": [[0.0, -14.351, 0.0], [-14.351, 0.0, 0.0], [0.0, 0.0, -14.351]], "lowest_form": ["He 0.00 0.00 0.00", "B 1.22 1.22 1.22", "B 1.22 -1.22 -1.22", "B -1.22 -1.22 1.22", "B -1.22 1.22 -1.22", "As 2.42 0.00 0.00", "As 0.00 0.00 2.42", "As 0.00 -2.42 0.00", "As 0.00 2.42 0.00", "As -2.42 0.00 0.00", "As 0.00 0.00 -2.42", "B 3.60 -1.20 1.20", "B 1.20 -1.20 3.60", "B 1.20 -3.60 1.20", "B 3.60 1.20 -1.20", "B -1.20 1.20 3.60", "B -1.20 3.60 1.20", "B 1.20 3.60 -1.20", "B -1.20 -3.60 -1.20", "B 1.20 1.20 -3.60", "B -3.60 1.20 1.20", "B -1.20 -1.20 -3.60", "B -3.60 -1.20 -1.20", "As 2.39 -2.39 2.39", "As 2.39 2.39 -2.39", "As -2.39 2.39 2.39", "As -2.39 -2.39 -2.39", "As 2.40 2.41 2.40", "As 2.40 -2.40 -2.41", "As -2.41 -2.40 2.40", "As -2.41 2.40 -2.41"], "highest_saddle": ["He 0.00 0.00 0.00", "B -0.61 0.61 -1.88", "B 1.88 0.61 0.61", "B -0.61 -1.88 0.61", "As -1.85 -0.67 -0.67", "As 0.67 1.85 -0.67", "As 0.67 -0.67 1.85", "As -1.74 1.74 1.74", "B -2.97 0.56 0.56", "B -0.56 2.97 0.56", "B -0.56 0.56 2.97", "B 1.80 -1.80 -1.80", "As 0.61 -0.61 -3.02", "As 3.02 -0.61 -0.61", "As 0.61 -3.02 -0.61", "As -1.79 1.79 -3.05", "As 3.05 1.79 1.79", "As -1.79 -3.05 1.79", "B 1.85 3.02 -1.85", "B -3.02 -1.85 -1.85", "B 1.85 -1.85 3.02"]}, "warnings_in_any_run_including_those_set_aside": {"cutoff_below_recommended": "The cutoff of 420 eV is below the recommended 700 eV.", "neb_end_point": "The first end point is at least 0.286 eV higher than another geometry on the same side of the energy maximum, so the barrier from this end point is underestimated.", "lost_moment": "An atom or the cell lost its initial magnetic moment."}, "run_times": ["a first look at one charge, with several r²SCAN relaxations side by side, in our DFT code (65 atoms): 249 s on 16 vCPUs (AMD EPYC).", "a stretch of the search, which is many r²SCAN relaxations and elastic bands, in our DFT code, 2 runs (65 to 217 atoms): 1,112 to 1,365 s each on 16 vCPUs (AMD EPYC).", "r²SCAN single point, in our DFT code, 2 runs (65 atoms): 31 to 39 s each on 16 vCPUs (AMD EPYC).", "r²SCAN single point, at the higher cutoff and on the finer mesh, in our DFT code, 2 runs (217 atoms): 191 to 236 s each on 16 vCPUs (AMD EPYC).", "relaxations in r²SCAN and then in HSE06, in our DFT code (65 atoms): 264 s on 16 vCPUs (AMD EPYC).", "elastic bands in r²SCAN and then in HSE06, with their ends' relaxations, in our DFT code (65 atoms): 664 s on 16 vCPUs (AMD EPYC).", "HSE06 single point, in our DFT code (65 atoms): 267 s on 16 vCPUs (AMD EPYC).", "r²SCAN single points that test a closed shell against spin-polarised states, in our DFT code (217 atoms): 629 s on 16 vCPUs (AMD EPYC).", "r²SCAN and HSE06 single points that test a closed shell against spin-polarised states, in our DFT code, 2 runs (65 atoms): 1,404 to 1,498 s each on 16 vCPUs (AMD EPYC)."]}